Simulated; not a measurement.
{"formula": "KNa2UBr6", "space_group": "R3", "property": "refractive index and optical absorption", "method": {"name": "r²SCAN+U by independent particles, moved to HSE06's gap, without excitons, local fields, phonons or spin–orbit coupling", "program": "dft", "known_error": "We have no test on magnets, and in our tests on 54 other crystals with direct gaps over 1.2 eV, it missed the refractive index measured below the gap by 3% on average."}, "notes": ["In a magnet one shift for all transitions is crude, and those within an ion's own shell, which colour many such crystals, are missing. With uranium, spin–orbit coupling could lower the edge by anything from almost nothing to about 1.2 eV, and no value from this spectrum is corrected for that. If p, d or f levels of uranium form a band edge, spin–orbit coupling mixes them, which can brighten a weak or forbidden transition, though not one that parity forbids. r²SCAN+U misplaces the f levels of uranium, so the transitions from or to them are unreliable.", "Spin–orbit coupling, which is left out, splits a partly filled f shell, and may change the gap and this spectrum markedly.", "The onsets share the error of HSE06's gap. We have no test on such magnets, and in our tests on four magnetic dioxides of actinides HSE06 missed the measured gap by 0.3 eV on average.", "The remaining notes are on the crystal's structure and ground state.", "The ground state's moments on uranium are the spins alone, without the orbital moments that spin–orbit coupling brings. The real moments on uranium, and their order, may be quite different, or they may vanish.", "In our tests on UO₂, CeO₂ and CeF₃, the gap in r²SCAN+U was about 1 to 3 eV too narrow (against the measured gaps in Chen and Kaltsoyannis, J. Phys. Chem. C 126, 11426, 2022; Lukens et al., Chemical Science, 2023; and Itoh et al., Journal of Luminescence, 2009).", "With spin–orbit coupling a gap in r²SCAN+U is usually too narrow, so it needn't be nearer the real one than the gap without.", "r²SCAN+U can choose the wrong magnetic order, or give one to a crystal that really has none."], "caution": "The crystal's structure or ground state is in some doubt; see the notes after the results.", "structure": {"cell": {"a": 7.606, "c": 20.628}, "sites": [["K", "3a", 0, 0, 0], ["Na", "3a", 0, 0, 0.1988], ["Na", "3a", 0, 0, 0.7102], ["U", "3a", 0, 0, 0.5154], ["Br", "9b", 0.0094, 0.3473, 0.7783], ["Br", "9b", 0.0661, 0.7138, 0.2745]], "relaxed_in": "r²SCAN+U (U = 1 eV on uranium)", "starting_structure": "a calculated one from the Alexandria database"}, "values": {"refractive_index_at_long_wavelengths": 1.73, "electronic_permittivity": 2.99, "refractive_index_at_589_nm": 1.77, "refractive_index_at_589_nm_by_polarisation": {"across c": 1.78, "along c": 1.77}, "birefringence_at_long_wavelengths": 0.002, "birefringence_at_589_nm": 0.002, "abbe_number": 20, "onset_of_direct_absorption_at_1_per_μm_eV": 3.21, "onset_above_band_gap_eV": 0.02, "onset_of_direct_absorption_at_10_per_μm_eV": 3.46, "direct_absorption_at_589_nm_per_μm": 0, "efficiency_of_an_ideal_solar_cell_0.5_μm_thick_by_direct_absorption_percent": 2.0}, "ground_state": {"method": "r²SCAN+U", "program": "dft", "energy_above_hull_meV_per_atom": 30, "magnetic_order": "ferromagnetic", "kind_of_order_is_decided_in_this_method": false}, "notes_on_the_results": {"notes": ["Every transition is moved up by 0.55 eV, which makes the least direct gap 3.20 eV, as in HSE06. That is also its band gap, to within 0.02 eV.", "The transition across r²SCAN+U's least direct gap, at Γ, is forbidden or nearly so: its Kane energy 2|p|²/m is under 0.01 eV. The first transition at that point whose mean Kane energy is 1 eV or more lies 2.50 eV higher.", "The polarisations' onsets lie close together: their spread, from where one reaches 1 per μm to where all do, is 0.02 eV.", "Up to 10 eV, the mean ε₂, smoothed by 0.1 eV, has peaks of 1.4 at 3.6 eV, 3.3 at 6.9 eV and 4.6 at 8.5 eV.", "Sunlight (AM1.5G) offers 1.1 mA/cm² above the band gap of 3.19 eV, of which a film 500 nm thick on a mirror, with no reflection at its front, absorbs 0.8. With only the radiative loss of a perfect absorber with that gap, a film's efficiency would be 2.0%.", "The remaining notes are on the crystal's structure and ground state.", "The magnetic order is undecided, since the lowest states are too close to rank with confidence. The spins lie 7.6 Å or more apart and hardly couple, so they would be paramagnetic at all but the lowest temperatures."]}, "run_times": {"this_property": ["HSE06 single point with band energies, 2 runs (10 atoms, 25 k-points, bands at 4 k-points, spin-polarised): 3.5 to 4.8 min each on 16 vCPUs (Intel Xeon).", "PBEsol+U single point, 2 runs (10 atoms, 2×2×2 k-mesh, spin-polarised): 12 to 94 s each on 4 vCPUs (Intel Xeon).", "PBEsol+U search for the lowest filling of the orbitals (10 atoms, 2×2×2 k-mesh, spin-polarised, light settings): 2.4 min on 4 vCPUs (Intel Xeon).", "r²SCAN+U single point with independent-particle optics, 2 runs (10 atoms, 128 k-points, spin-polarised): 30 s (1 k-point for the optics, 37 empty bands) and 3.1 min (72 empty bands, k·p interpolation between the k-points) on 16 vCPUs (AMD EPYC).", "Together these used 3.5 vCPU-hours."]}}